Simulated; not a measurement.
{"formula": "NiCuAl", "space_group": "P6_3/mmc", "property": "optical response and colour of a metal", "method": {"name": "r²SCAN", "program": "dft", "known_error": "In our tests on 21 metals, its reflectance near 633 nm missed the measured one by 4 percentage points in the median, but by 19 to 28 in copper, TiN and AuAl₂, and in an earlier test by 38 in VN."}, "notes": ["The spectrum is that of independent particles, without local fields or spin–orbit coupling. The free electrons' damping isn't calculated, but taken as 0.1 eV. The transitions between bands are smeared by 0.1 eV, and their lifetimes, which would smooth peaks and dips, are left out.", "A reflectance is a flat surface's at normal incidence, and the colour is that of its mirror reflection in daylight. They and ε are means over polarisations. The film is free-standing and has that mean ε, and the sunlight is AM1.5G. The sphere is far smaller than the wavelength, and a value for a range is a mean over photon energy. The dip is the lowest clear local minimum from 390 to 750 nm, and its place is only rough.", "r²SCAN puts the filled d bands of Cu too high, so any transitions from them begin too low, in a true metal by some tenths of an eV.", "The lowest plasmon is taken as the first energy at which ε₁ rises through zero with an ε₂ under 2, or under 5 if that zero is sharp. The strongest peak of energy loss can lie far higher. Over 8 eV ε₁ often grazes zero, so the plasmon can be many eV wide, and another zero could have counted. Its energy hasn't been tested against measurement."], "structure": {"cell": {"a": 4.062, "c": 4.964}, "sites": [["Ni", "2c", "1/3", "2/3", 0.25], ["Cu", "2a", 0, 0, 0], ["Al", "2d", "1/3", "2/3", 0.75]], "relaxed_in": "r²SCAN", "starting_structure": "a calculated one from the Alexandria database"}, "values": {"unscreened_plasma_energy_of_free_electrons_eV": 7.1, "polarisation_of_plasmon_and_onset": "none, as they are those of the mean ε", "lowest_plasmon_eV": 17.2, "interband_onset_eV": null, "reflectance_percent": {"450 nm": 47, "550 nm": 48, "633 nm": 47, "650 nm": 50}, "permittivity_at_633_nm": {"ε1": -2.2, "ε2": 8.7}, "dip_in_reflectance": {"wavelength_nm": 600, "reflectance_percent": 45}, "interband_ε2": {"0.5 eV": 26, "0.75 eV": 16, "1 eV": 10, "1.25 eV": 6.1, "1.5 eV": 7.8, "2 eV": 8.3, "3 eV": 11, "5 eV": 8.5}, "plasmonic_quality_−ε1/ε2_at_633_nm": 0.25, "colour_CIELAB": {"L*": 75, "a*": -3, "b*": 0, "C*": 3}, "sunlight_absorbed_by_an_opaque_piece_percent": 34, "daylight_through_a_10_nm_film_percent": 34, "width_of_hyperbolic_range_eV": 0.0, "absorption_of_a_small_sphere_in_water_um2_per_um3": {"400 to 700 nm": 22, "700 to 1350 nm": 6.6}, "mean_interband_ε2_from_800_to_2500_nm": 11}, "ground_state": {"method": "r²SCAN", "program": "dft", "energy_above_hull_meV_per_atom": 93, "magnetic_order": "none"}, "notes_on_the_results": {"notes": ["The mean ε₁ first rises through zero at 2.04 eV, but with an ε₂ of 9.4 that is too damped to count as a plasmon. The lowest zero that is sharp, or has little loss, is the plasmon at 17.20 eV.", "Up to 8 eV, the mean ε₂ of the transitions between bands has local peaks of 15 at 2.3 eV and 8.4 at 4.9 eV. It is already over 1 at 0.3 eV, the lowest energy that is looked at, so no onset is given. A clear window, in which it stays under 1 just above the plasmon, is looked for only where the plasmon lies under 5 eV.", "At 633 nm, by axis, ε is −4.6 + 9.0i across c and 2.6 + 8.1i along c. Depending on the polarisation, it reflects 54% across c and 34% along c, a contrast of 20 points.", "Between 0.5 and 5 eV, a small sphere of it in water absorbs with its most prominent peak at 4.03 eV, where its cross-section for each volume is 56 μm² per μm³ and ε is −0.65 + 5.3i. The sphere's plasmon needs ε₁ near −3.5 and a small ε₂.", "From 1.89 eV to 2.29 eV, ε₁ is negative for one polarisation and positive for another, and that is the widest of several such stretches. But to count as hyperbolic it has to be larger in size than ε₂ in both, and no such range is 0.05 eV wide. Within that stretch it comes nearest at 1.99 eV, where ε is −4.0 + 9.0i across c and 3.9 + 8.6i along c.", "The remaining notes are on the crystal's structure and ground state.", "Another structure of this formula, one from Alexandria in space group Cmcm, lies 56 meV per atom below the crystal."]}, "run_times": {"this_property": ["r²SCAN single point with independent-particle optics (6 atoms, 1,089 k-points, 76 bands, k·p interpolation between the k-points): 70 s on 4 vCPUs (Intel Xeon)."]}}